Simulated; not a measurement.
{"formula": "Co4PtAl5", "space_group": "P4/mmm", "property": "altermagnetism and spin splitting", "method": {"name": "r²SCAN", "program": "dft", "known_error": "Its classing of a given order agreed with a second analysis for all 137 antiferromagnets in our tests, so it is as sure as the calculated order and structure."}, "notes": ["In the calculated order, spins are parallel out to 2.85 Å, and opposed in half of the Co1–Co1 pairs at 2.87 Å and in half of the Co2–Co2 pairs at 2.87 Å. An element's sites are numbered as they come in the structure. The real crystal's pattern can be another.", "The values leave out spin–orbit coupling.", "The remaining notes are on the crystal's structure and ground state.", "r²SCAN puts the magnetic metals Cr, Fe and Co too low in energy beside many of their compounds, so one that has been made can seem unstable, most of all where that element is among its competing phases.", "r²SCAN can give a metal moments that are too large, or that the real one lacks, and can choose the wrong order."], "caution": "The crystal's structure or ground state is in some doubt; see the notes after the results.", "values": {"is_altermagnet": false, "largest_spin_moment_within_a_sphere_μB": 0.87}, "structure": {"cell": {"a": 2.873, "c": 14.592}, "sites": [["Co", "2g", 0, 0, 0.2081], ["Co", "2g", 0, 0, 0.4033], ["Pt", "1a", 0, 0, 0], ["Al", "1d", 0.5, 0.5, 0.5], ["Al", "2h", 0.5, 0.5, 0.1159], ["Al", "2h", 0.5, 0.5, 0.3077]], "relaxed_in": "r²SCAN", "starting_structure": "a calculated one from the Alexandria database"}, "ground_state": {"method": "r²SCAN", "program": "dft", "energy_above_hull_meV_per_atom": 29, "magnetic_order": "antiferromagnetic"}, "notes_on_the_results": {"notes": ["It isn't an altermagnet, since a translation takes one spin's atoms to the other's, which makes the two spins' bands the same at every k-point. None of the orders that were searched is one.", "The remaining notes are on the crystal's structure and ground state.", "In its magnetic order, a distortion strains the crystal by up to 1.7%, which is averaged out in the structure that is given."]}}